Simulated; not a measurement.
{"formula": "Y3Pd2Si3", "space_group": "Cmcm", "property": "surface energy and work function", "of": {"face": "(0 0 1)", "terminations": ["Y, with Pd at 0.18 Å beneath it as cut", "YSi, with Y at 1.99 Å beneath it as cut"]}, "method": {"name": "r²SCAN on a slab", "program": "dft", "known_error": "In our r²SCAN tests, work functions were 0.2 eV too low on average and up to 0.7 (37 faces of 16 crystals), and five elements' mean surface energies within 21% of measurement; compounds' are untested."}, "notes": ["The surface stress is rough: in our test on one face of a metal, it went from 0.8 to 1.9 N/m with the mesh and the thickness.", "The cut breaks 13.5 Y–Si (3.00 to 3.01 Å), 13.5 Y–Y (3.50 to 3.73 Å), 9.0 Y–Pd (3.13 Å) and 4.5 Pd–Si (2.59 Å) bonds per nm², for the two new faces together.", "The slab's two sides differ, so its energy and stress are their means, and any pair of numbers is in the order of the terminations.", "The slab is bare and stoichiometric. A learned potential (PET-OMat) chose its cut and starting positions, from which r²SCAN relaxed it, with its middle held. A reconstruction may have been missed, and no other thickness was tried."], "values": {"mean_surface_energy_J_per_m2": 1.29, "work_function_eV": [2.68, 3.38], "mean_tensile_surface_stress_averaged_over_directions_N_per_m": 1.2, "outer_atoms_move_out_from_slab_middle_A": [{"Y": -0.07}, {"Y": 0.03, "Si": -0.06}]}, "structure": {"cell": {"a": 4.255, "b": 10.408, "c": 14.189}, "sites": [["Y", "4c", 0, 0.1317, 0.25], ["Y", "8f", 0, 0.4087, 0.1096], ["Pd", "8f", 0, 0.2995, 0.5965], ["Si", "4c", 0, 0.8358, 0.25], ["Si", "8f", 0, 0.1052, 0.0392]], "relaxed_in": "r²SCAN", "starting_structure": "a calculated one from the Materials Project", "slab": {"atoms": 16, "thickness_A": 14.2, "surface_cell": {"a": 4.25, "b": 5.62, "gamma": 67.8}}}, "ground_state": {"method": "r²SCAN", "program": "dft", "energy_above_hull_meV_per_atom": 4, "magnetic_order": "none"}, "run_times": {"this_property": ["The learned potential PET-OMat, first guess at the structure, which DFT may not use (16 atoms): 13 s on 4 vCPUs (AMD EPYC).", "The learned potential PET-OMat, screening and relaxations of candidate slabs, 3 runs (at most 112 atoms): from 24 s (1 face) to 2.6 min (14 faces) on 16 vCPUs (Intel Xeon), summing to 3.5 min.", "r²SCAN relaxation in a fixed cell, 3 runs (cell with vacuum): from 32 s (16 atoms, 81 k-points, 7 steps) to 2.1 min (80 atoms, 12 k-points, 6 steps) on 16 vCPUs (AMD EPYC), summing to 3.8 min.", "r²SCAN single point, 6 runs: from 26 s (16 atoms, 845 k-points) to 2.0 min (80 atoms, 24 k-points, cell with vacuum) on 16 vCPUs (AMD EPYC), summing to 5.7 min.", "Together these used 3.5 vCPU-hours.", "These runs were for 3 cuts of its faces together."]}}